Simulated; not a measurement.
{"step": "SiH2F2* → SiH2F* + F*", "face": "CsCl-type RuSi(110)", "about": "Part of a network of reactions for the thermal atomic layer deposition of RuSi on itself. The slab was cut from the crystal at rev-vdW-DF2's lattice (a = 2.931 Å), and is 6.3 Å thick, with its lowest 50% of atoms held and Ru and Si outermost. In rev-vdW-DF2 it had the lowest surface energy of 8 endings of 5 low-index faces that aren't polar, each in its smallest cell, at chemical potentials midway between those of the film's equilibria with its two neighbouring solids. In rev-vdW-DF2's tests of this slab with Cl, CO and an adatom, a finer k-mesh than the energies' moved an energy of adsorption by up to 0.03 eV (1.5%), a wider cell (where the site was the same) by 0.02 eV (1.1%), and more held layers by 0.04 eV (2.2%), where the percentages are of those energies' mean size. The film is taken to be this form of the crystal, though it may grow in another, or be amorphous.", "method": "Plane-wave PAW DFT in our DFT code. rev-vdW-DF2 made the structures and vibrations, from starts that learned potentials proposed, and r²SCAN+rVV10, optB88-vdW and RPBE are single points on those structures. optB88-vdW is close kin to rev-vdW-DF2, so their agreement shows little, and RPBE has no dispersion, so it binds large fragments too weakly. A star marks what is adsorbed. Each fragment is alone in its cell on a clean face, where a film that grows is crowded and rough. Energies are electronic, with no zero-point energy unless they say so. The slab is Ru32Si32, with its lowest 32 atoms held, in a cell of 0.97 nm² by 22.5 Å, with a dipole correction. Its k-mesh is 2×2 shifted for structures and 3×3 for energies, which are extrapolated from a Gaussian smearing of 0.2 eV. Each energy had a search for lower electronic states. rev-vdW-DF2's also tested for a magnet, and the other methods have spin only where it found one. Wavenumbers are with the slab held still, so by the reduced mass the stretch of a bond to one of its atoms is too low, by up to about half where that atom is much the lighter. Reactants and products are each at their lowest found, and apart, from runs that aren't among those timed here. For a metal complex that any cycle doses, a whole silane, H2, O2, O3 and N2O, that is only among the forms in which it lands from the gas. Free molecules and solids were relaxed in rev-vdW-DF2 too, in cells and meshes of their own, and each method has one cutoff for them and the slab. Atoms count as bonded within 1.22 times the sum of their covalent radii plus 0.1 Å, and hollows of different stacking aren't told apart.", "search": "The learned potential PET-MAD began 18 scans and 40 guesses with the bonds half made, and refined the lowest, which it also tried at 24 other places. Another learned potential climbed from 32 copies of the lowest tops. DFT tried 2 of the lowest paths, and a lower one may exist. Moves between sites and conformers are taken to be faster than the step. One calculator jumped between all these structures, which is the likely cause of any warning on its trajectory's energy.", "known_errors": ["Against 15 barriers of small molecules on Ru, Rh, Ir and NiAl, derived from measurements (three are those of functionals that match molecular beams, one of them RPBE), the mean absolute error was 0.41 eV (46% of the mean size) in rev-vdW-DF2, 0.50 (55%) in r²SCAN+rVV10, 0.35 (39%) in optB88-vdW and 0.16 (18%) in RPBE. On average rev-vdW-DF2 put the 7 from the gas 0.56 eV (77%) too low, the 5 splittings on the surface 0.29 eV (31%) too low and the 3 recombinations 0.28 eV (22%) too high. In rev-vdW-DF2, 29 differences between them of over 0.2 eV (0.87 on average) were 58% off, and 86% had the right sign. So rev-vdW-DF2 missed our pass mark (0.2 eV and 25%, with differences under 50% off and 85% right in sign). RPBE met it. Trends between faces are barely tested. No measured case had a halogen, a precursor or a large ligand, or was on Mo or a silicide.", "A random 162 steps were searched again on PET-MAD alone, about three times as hard and from another seed. In rev-vdW-DF2 its top was over 0.1 eV lower (about 14% of a typical barrier) in 24, and that much higher in 11. Only 10 of the lower ones were converged saddles that lead to the products, and those were at most 0.5 eV lower.", "As a test of the program alone, VASP made r²SCAN+rVV10 single points on the same structures for 1099 steps of smaller fragments without spin. Its barriers differed from our DFT code's by a mean 0.004 eV (0.6% of their mean size), and by at most 0.03."], "outcome": "The top is a saddle that was converged on DFT's forces, with a negative curvature along its mode. DFT relaxations from its two sides gave the structures before and after it. Those could stop at 0.05 eV/Å, so either may be a shelf and no true minimum.", "top_above_the_reactants_eV": {"rev-vdW-DF2": 1.21, "r²SCAN+rVV10": 1.32, "optB88-vdW": 1.13, "RPBE": 1.29, "range": "0.19 eV, 15% of their mean size (0.19 eV without RPBE)"}, "top_above_the_free_molecule_eV": {"rev-vdW-DF2": -0.4, "r²SCAN+rVV10": -0.56, "optB88-vdW": -0.3, "RPBE": 0.35, "range": "0.91 eV, 226% of their mean size (0.26 eV without RPBE)", "signs": "differ, but only by RPBE's"}, "reaction_energy_eV": {"rev-vdW-DF2": 0.75, "r²SCAN+rVV10": 0.94, "optB88-vdW": 0.56, "RPBE": 0.67, "range": "0.38 eV, 52% of their mean size (0.38 eV without RPBE)", "signs": "agree"}, "rates": {"about": "By transition-state theory, at kT/h over the highest in free energy of the top and the two sides, with no tunnelling, diffusion or count of equivalent paths. Where two fragments meet, a constant is per site, and is to be multiplied by both coverages. The adsorbate's atoms vibrate harmonically on a rigid slab, with imaginary modes and those under 50 cm⁻¹ raised to that, which understates the entropy of what is loosely bound.", "°C": [200, 300, 400], "forward": {"rev-vdW-DF2_zero_point_change_to_the_top_eV": -0.06, "rev-vdW-DF2_prefactor_over_the_top_at_300_°C_per_s": "4.5e+12", "log10_rate_constant_per_s": {"rev-vdW-DF2": [0.4, 2.6, 4.1], "r²SCAN+rVV10": [-0.8, 1.6, 3.3], "optB88-vdW": [1.2, 3.2, 4.7], "RPBE": [-0.5, 1.8, 3.5], "range": [2.0, 1.6, 1.4], "range_without_RPBE": [2.0, 1.6, 1.4]}}, "backward": {"rev-vdW-DF2_zero_point_change_to_the_top_eV": -0.06, "rev-vdW-DF2_prefactor_over_the_top_at_300_°C_per_s": "1.9e+12", "log10_rate_constant_per_s": {"rev-vdW-DF2": [8.0, 8.8, 9.4], "r²SCAN+rVV10": [8.9, 9.5, 9.9], "optB88-vdW": [6.8, 7.8, 8.5], "RPBE": [6.3, 7.4, 8.1], "range": [2.6, 2.1, 1.8], "range_without_RPBE": [2.1, 1.7, 1.4]}}, "from_the_gas": {"about": "Of an ideal gas that is trapped at every collision, and then either leaves or takes this step, on 15 sites a nm².", "collisions_per_site_and_s_at_10_Pa": [9800.0, 8900.0, 8200.0], "log10_chance_per_collision": {"rev-vdW-DF2": [-0.1, -0.5, -0.8], "r²SCAN+rVV10": [0.0, 0.0, -0.1], "optB88-vdW": [-0.8, -1.2, -1.6], "RPBE": [-7.6, -6.9, -6.4], "range": [7.6, 6.9, 6.3], "range_without_RPBE": [0.8, 1.2, 1.5]}}}, "in_rev-vdW-DF2": {"apart": {"SiH2F2*": "Si to 2 Ru; H to 1 Ru (×2)", "F*": "F to 1 Si", "SiH2F*": "Si to 2 Ru; H to 1 Ru"}, "along_the_path": {"before": {"eV_against_the_top_on_the_structures_mesh": -1.25, "parting_F1–Si2_Å": 1.61, "bonded": "Si to 2 Ru; H to 1 Ru (×2)"}, "top": {"eV_against_the_top_on_the_structures_mesh": 0.0, "parting_F1–Si2_Å": 2.49, "bonded": "F to 1 Si; Si to 2 Ru and 2 Si; H to 1 Ru (×2)"}, "after": {"eV_against_the_top_on_the_structures_mesh": -0.1, "parting_F1–Si2_Å": 3.04, "bonded": "F to 1 Si; Si to 2 Ru and 1 Si; H to 1 Ru (×2)"}}, "at_the_top": {"bonds_to_the_slab_Å": {"F1–Si(s)": [1.69], "Si2–Ru(s)": [2.27, 2.28], "Si2–Si(s)": [2.61, 2.85], "H3–Ru(s)": [1.69], "H4–Ru(s)": [1.68]}, "own_bonds_Å": {"Si2–H3": 1.84, "Si2–H4": 1.89, "Si2–F5": 1.59}, "bader_charge_e": -0.42, "bader_charges_e": {"F1": -0.87, "Si2": 1.75, "H3": -0.25, "H4": -0.21, "F5": -0.83}, "work_function_eV": {"clean": 5.14, "with_it": 5.21}, "d_band_centre_of_the_bonded_atoms_when_clean_eV": -1.33, "largest_move_of_a_slab_atom_Å": 0.75, "wavenumbers_cm-1": "92i 104 124 153 197 291 337 375 414 528 569 658 919 1744 1767", "structure_Å": "F1 0.00 0.00 2.33; Si2 -1.99 1.36 1.70; H3 -2.62 -0.37 1.67; H4 -0.67 2.71 1.66; F5 -2.30 1.59 3.24; Si(s) 0.30 0.00 0.67; Si(s) -3.56 2.48 -0.07; Ru(s) -2.66 -0.03 0.02; Ru(s) -0.71 2.24 0.05"}}, "doubts": ["Some of these results are doubtful; see the notes after them."], "notes_on_the_results": {"doubts": ["On PET-MAD the molecule broke as it landed in 51 of 112 tries, so it probably also has a faster way to split than this one."]}, "run_times": ["a search for a fragment's poses with the learned potential PET-MAD (69 atoms): 524 s on 16 vCPUs (AMD EPYC).", "a search for a step's saddles with the learned potential PET-MAD (69 atoms): 705 s on 16 vCPUs (Intel Xeon).", "rev-vdW-DF2 search for a saddle and its ends in our DFT code, with the learned potential PET-MAD choosing the steps, 2 runs (69 atoms): 267 to 629 s each on 16 vCPUs (AMD EPYC, Intel Xeon).", "rev-vdW-DF2 relaxation of a slab in our DFT code (64 atoms): 22 s on 16 vCPUs (AMD EPYC).", "rev-vdW-DF2 single point on a slab in our DFT code, with a search for lower electronic states, 3 runs (64 to 69 atoms): 13 to 151 s each on 16 vCPUs (AMD EPYC).", "r²SCAN+rVV10 single point on a slab in our DFT code, with a search for lower electronic states, 2 runs (64 to 69 atoms): 57 to 258 s each on 16 vCPUs (AMD EPYC, Intel Xeon).", "optB88-vdW single point on a slab in our DFT code, with a search for lower electronic states, 2 runs (64 to 69 atoms): 25 s each on 16 vCPUs (AMD EPYC).", "RPBE single point on a slab in our DFT code, with a search for lower electronic states, 2 runs (64 to 69 atoms): 15 to 30 s each on 16 vCPUs (AMD EPYC).", "searches for saddles and their ends with a learned potential, and not DFT (69 atoms): 6 s on one shared H100.", "rev-vdW-DF2 force constants of an adsorbate by finite differences in our DFT code (69 atoms): 366 s on 16 vCPUs (Intel Xeon)."]}